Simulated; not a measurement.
{"material": "amorphous Sc₀.₇Ga₀.₃O₁.₅ on 4H-SiC", "family": "amorphous insulators on GaN and silicon carbide", "design": {"channel": "4H-SiC", "host": "Sc", "guest": "Ga", "share": 0.3, "nitrogen": 0}, "what": "band alignment of amorphous Sc₀.₇Ga₀.₃O₁.₅ on 4H-SiC(0001)", "method": "The line-up is the mean of 9 stacks in r²SCAN, and the insulator's edges are the median of 6 vibrating cells in dielectric-dependent PBE0. All were quenched with the learned potential PET-MAD. The channel's edges are HSE06's, with spin–orbit coupling. The code is our DFT code, but for the channel's lattice and spin–orbit shift and the permittivity, which are VASP's. The interfaces are abrupt, with no interlayer. A stack has a gap if r²SCAN gives it over 0.3 eV at its one k-point. The others are averaged in, and the barriers are unsound if they are the majority. VASP is version 6.6.1, in our patched build r9 for the channel, and our patched build r10 for the permittivity. Stacks and cells of the glass are tested by their structures, with limits of our own, and those that fail are left out of the means. A stack fails if no chain of bonds leads through its insulator, if it holds a molecule of N₂, or if it partly crystallised. A cell of the glass fails for either of the last two reasons, and also counts as partly crystallised if neighbouring cations' bond-order vectors q₆ overlap by over 0.5 on average. One with a bond between two anions is also run in r²SCAN on 2×2×2 k-points, and fails unless it has a gap of at least 0.5 eV there. Any that fail several tests are counted under only one. The method's own check against measurements was made without these tests. In 1 of the 6 cells of the glass that count, the relaxation stopped with a force of over 0.1 eV/Å left. The largest is 0.22 eV/Å. PET-MAD gives forces in two ways, as the gradient of its energy and by a quicker direct prediction, which needn't agree with it. The glass alone was quenched with the gradient. The stacks, and the glasses in the method's own check against measurements, were quenched with the direct forces. On average, the middles of the stacks' films are 92% as dense as the glass. The optical permittivity is from r²SCAN in VASP.", "check_against_measurements": {"summary": "Barriers for holes were compared with 18 photoemission values from three groups, mostly of simple oxides on GaN. A change of insulator within one group's values was 0.63 eV off, against 1.03 eV for predicting no change, but among the metal oxides alone it was hardly better than predicting no change. Barriers for electrons failed the same check (1.6 eV off, no better than no change), and oxynitrides, the interface's own dipole and the other properties are unchecked.", "properties": {"barrier for holes": {"bar": "missed, with an error in a change of 0.63 eV, where 0.5 was allowed and predicting no change gives 1.03", "least_change_taken_as_resolved": "0.65 eV"}}, "failed": {"barrier for electrons": "an error in a change of 1.63 eV, against a bar of 0.50 and 1.60 for predicting no change"}}, "known_limit": "Against 12 measured cases on GaN and SiC, ten of this method's conduction edges were within about 0.8 eV, as often high as low. MgO's was about 3 eV too low, and that of an oxide of Al and Ti 1.5 eV too high. So a change in the barrier for electrons between insulators was no better than predicting none.", "caveats": ["By our own rule, a cell is partly crystallised if its cations' strongest Bragg peak is over half a perfect crystal's. Glassy ones have 0.15 to 0.4 of it, and some lie between.", "The hybrid's gaps of these glasses can miss those of real films by about 2 eV either way. Silica's is 9.9 eV against a measured 8.9 (Afanas'ev and Stesmans, 2000), and MgO's barriers on GaN are 2.3 eV for holes and 0.1 for electrons, against a measured 1.2 and 2.8 (Supardan and colleagues, 2019)."], "percent_of_stacks_with_a_gap": 100.0, "channel_gap_ev": 3.137, "values": {"electron_barrier_ev": 0.501, "hole_barrier_ev": 2.105, "insulator_gap_ev": 5.743, "density_g_cm3": 4.095, "optical_permittivity": 3.966}, "standard_errors_of_sampling": {"electron_barrier_ev": 0.096, "hole_barrier_ev": 0.083, "insulator_gap_ev": 0.065, "density_g_cm3": 0.025, "optical_permittivity": 0.031}, "tests_of_the_structures": {"stacks": {"calculated": 10, "passed": 9, "partly_crystallised": 1}, "cells_of_the_glass": {"calculated": 6, "passed": 6}}, "definitions": "The barrier for holes is the channel's valence edge less the insulator's, and that for electrons is the insulator's conduction edge less the channel's. By our own rule, the glass's valence edge passes over one filled level for every 20 anions, which in oxides usually puts it 0.2 to 0.7 eV under the highest, and with nitrogen can put it further. Its conduction edge passes over up to as many empty levels that are spread over fewer than ten atoms.", "run_times": ["r²SCAN and HSE06 on the channel's crystal in our DFT code (8 atoms): 8 s on 16 vCPUs (Intel Xeon).", "melt and quench of the insulator on the channel with PET-MAD, 10 runs (280 atoms): 1,276 to 1,896 s each on 16 vCPUs (AMD EPYC).", "r²SCAN relaxation of the stack in our DFT code, 10 runs (376 atoms): 144 to 460 s each on 16 vCPUs (Intel Xeon).", "melt, quench and vibrations of the glass with PET-MAD, on its energy's gradient, 6 runs (110 atoms): 4,168 to 4,472 s each on 4 vCPUs (AMD EPYC).", "r²SCAN relaxation of the glass in our DFT code, 6 runs (110 atoms): 102 to 1,292 s each on 16 vCPUs (AMD EPYC, Intel Xeon).", "levels of the glass in our DFT code, once with HSE06 and twice with dielectric-dependent PBE0, 6 runs (110 atoms): 238 to 646 s each on 16 vCPUs (AMD EPYC, Intel Xeon)."]}